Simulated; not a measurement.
{"formula": "Mo3Al", "space_group": "Pm-3n", "property": "relaxed structure and ground state", "method": {"name": "rev-vdW-DF2", "program": "VASP 6.6.1", "in_general": "The crystal is relaxed with density functional theory in VASP, a plane-wave PAW code, using rev-vdW-DF2, a nonlocal van der Waals functional, with spin. DFT starts from a learned potential's guess (PET-MAD or PET-OMat) where that lies near the starting structure, and from the starting structure too where the guess goes far. A few collinear magnetic orders are tried wherever a moment survives, and the relaxation keeps the starting symmetry unless such an order lowers it. All this is at 0 K, for perfectly ordered crystals, without zero-point energy, spin–orbit coupling or a Hubbard U. VASP gives the energies, forces and stresses, and our own optimiser moves the atoms and the cell, with the stress corrected for the finite cutoff."}, "structure": {"cell": {"a": 4.947}, "sites": [["Mo", "6c", 0.25, 0, 0.5], ["Al", "2a", 0, 0, 0]], "relaxed_in": "rev-vdW-DF2", "starting_structure": "a calculated one from the Materials Project", "before_relaxation": {"space_group": "Pm-3n", "cell": {"a": 4.951}, "sites": [["Mo", "6c", 0.25, 0, 0.5], ["Al", "2a", 0, 0, 0]]}}, "values": {"volume_Å3_per_atom": 15.14, "density_g_per_cm3": 8.64, "formation_energy_eV_per_atom": -0.228, "band_gap_eV": 0.0, "magnetic_order": "none"}, "notes_on_the_results": {"notes": ["Relaxed Mo₃Al: space group Pm-3n, 8 atoms in the primitive cell, 15.14 Å³ per atom, 8.64 g/cm³", "Neighbours: Mo has 10 Mo (2 at 2.47 and 8 at 3.03 Å) and 4 Al at 2.77 Å. Al has 12 Mo at 2.77 Å [icosahedron].", "Formation energy: −0.228 eV per atom, from bcc Mo (space group Im-3m) and fcc Al (space group Fm-3m).", "Magnetism: no moments. No lower state came from starting with parallel spins.", "Band gap (rev-vdW-DF2): none, so it is a metal. The density of states at the Fermi level, averaged over about 0.1 eV, is 0.42 per eV per atom."]}, "run_times": {"this_calculation": ["VASP, rev-vdW-DF2 single point, 4 runs (8 atoms): from 18 s (256 k-points, light settings) to 51 s (500 k-points) on 16 vCPUs (AMD EPYC), summing to 2.4 min.", "The learned potential PET-OMat, finite-difference Hessian to precondition DFT's relaxation (8 atoms): 13 s on 4 vCPUs (AMD EPYC).", "VASP, rev-vdW-DF2 relaxation (8 atoms, 256 k-points, 3 steps): 1.8 min on 16 vCPUs (AMD EPYC).", "VASP, rev-vdW-DF2 single point with band energies (8 atoms, 500 k-points, bands at 44 k-points): 55 s on 16 vCPUs (Intel Xeon).", "Together these used 82 vCPU-minutes."]}}